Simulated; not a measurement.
{"formula": "C4H4BrCsN2O3", "space_group": "P2_1/c", "property": "Bader charges", "method": {"name": "r²SCAN+rVV10, with Bader's analysis of the density", "program": "our DFT code", "known_error": "In our tests on over 100 crystals, our DFT code's and VASP's mean charges of an element differed by 0.01 e in the median, and by about 0.3 e at most, in perchlorates, where our DFT code's match a calculation with all the electrons."}, "notes": ["Sites are numbered by element in the order of the structure's list, and are given only where an element's atoms differ by 0.05 e or more.", "A Bader charge is not an oxidation state: in a salt it's usually smaller, and in an alloy it also counts how the atoms share the space.", "Our own script averages the atoms' charges, and gives any maximum of the density on a bond between two like atoms of a non-metal or metalloid to those atoms.", "The remaining notes are on the crystal's structure and ground state.", "The gap in r²SCAN+rVV10 is typically 20 to 30% too narrow, by our tests."], "values": {"mean_charges_e": {"Cs": 0.89, "C": 1.25, "O": -1.24, "N": -1.34, "H": 0.32, "Br": -0.77}, "charges_of_unlike_sites_e": {"C1": 1.53, "C2": -0.05, "C3": 2.01, "C4": 1.53, "H1": 0.5, "H2": 0.12, "H3": 0.13, "H4": 0.52}, "mean_basin_volumes_Å3": {"Cs": 36.7, "C": 5.8, "O": 18.5, "N": 14.0, "H": 4.1, "Br": 41.4}}, "structure": {"cell": {"a": 8.974, "b": 9.06, "c": 13.546, "beta": 131.85}, "sites": [["Cs", "4e", 0.1399, 0.1088, 0.3651], ["C", "4e", 0.233, 0.6356, 0.6608], ["C", "4e", 0.3432, 0.7296, 0.1762], ["C", "4e", 0.3399, 0.5116, 0.5573], ["C", "4e", 0.3995, 0.7234, 0.0943], ["O", "4e", 0.1416, 0.6288, 0.6981], ["O", "4e", 0.3641, 0.1045, 0.0226], ["O", "4e", 0.4548, 0.6109, 0.0779], ["N", "4e", 0.2517, 0.5135, 0.6095], ["N", "4e", 0.3962, 0.6444, 0.5429], ["H", "4e", 0.2002, 0.0871, 0.1128], ["H", "4e", 0.2641, 0.6289, 0.1621], ["H", "4e", 0.4861, 0.7313, 0.2799], ["H", "4e", 0.4683, 0.6382, 0.5079], ["Br", "4e", 0.126, 0.1801, 0.6315]], "relaxed_in": "r²SCAN+rVV10", "starting_structure": "a measured one from the Crystallography Open Database"}, "ground_state": {"method": "r²SCAN+rVV10", "program": "our DFT code", "energy_above_hull_meV_per_atom": 86, "magnetic_order": "none"}, "run_times": {"this_property": ["Our DFT code, r²SCAN+rVV10 single point with Bader charges (60 atoms, 54 k-points): 44 s on 16 vCPUs (AMD EPYC)."]}}